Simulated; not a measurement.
{"formula": "Ti2RhSn", "space_group": "P4/mmm", "property": "Mössbauer parameters", "of": {"nucleus": "119Sn"}, "method": {"name": "r²SCAN", "program": "dft", "known_error": "In our tests its isomer shifts missed 27 measured ones by 0.12 mm/s on average, and its splittings were typically a quarter off, and too large for tin(II)."}, "notes": ["The parameters are for atoms at rest. Velocities are for the γ ray of 23.87 keV. The splitting has the sign of eQVzz, for the excited level's tabulated quadrupole moment Q of −132 mb (Stone, IAEA, INDC(NDS)-0833, 2021).", "The hyperfine field rests on the calculated magnetic order, leaves out its orbital and dipolar parts, and isn't given as a value. At Sb in Pd₂MnSb it was 15% too large (Phys. Rev. C 13, OSTI 7362589).", "The isomer shift is against CaSnO₃ or SnO₂, from the density at the nucleus by a straight line that is fitted to the measured shifts of 27 sites. How well it ranks similar crystals hasn't been tested.", "Spin–orbit coupling is left out, which can move the gradients at and beside Sn. In our tests it moved some heavy elements' by next to nothing, and Bi's in Bi₂Se₃ by over half.", "The gradients are those of the magnetic state, whose order, uneven filling of the orbitals or slight distortion can give a site a gradient or an asymmetry that the structure's symmetry forbids.", "The remaining notes are on the crystal's structure and ground state.", "r²SCAN can give a metal moments that are too large, or that the real one lacks, and can choose the wrong order."], "structure": {"cell": {"a": 4.004, "c": 4.175}, "sites": [["Ti", "2e", 0, 0.5, 0.5], ["Rh", "1a", 0, 0, 0], ["Sn", "1c", 0.5, 0.5, 0]], "relaxed_in": "r²SCAN", "starting_structure": "a calculated one from the Alexandria database"}, "values": {"sites": {"Sn": {"isomer_shift_mm_per_s": 1.48, "quadrupole_splitting_mm_per_s": 0.67, "Vzz_1e21_V_per_m2": -8.07, "asymmetry": 0, "Vzz_axis": "along c", "contact_hyperfine_field_T": null}}}, "ground_state": {"method": "r²SCAN", "program": "dft", "energy_above_hull_meV_per_atom": 81, "magnetic_order": "antiferromagnetic"}, "notes_on_the_results": {"notes": ["At Sn the calculation gives a contact hyperfine field of zero.", "By Löwdin's projections, Sn's valence shell holds 1.35 s and 3.21 p electrons, of which the p orbital along the axis of Vzz holds 1.14 electrons, and the two across it 1.03 each on average. These counts move charge from anions to cations, so they compare only between sites with like neighbours, and to about 0.03 electron. In our tests an imbalance of under 0.2 electron followed the gradient poorly. In a few test crystals an s electron was worth about +3.6 mm/s of shift, and a p electron −0.4."]}, "run_times": {"this_property": ["r²SCAN single point with electric field gradients, 2 runs (8 atoms, spin-polarised): 18 s (1,440 k-points) and 26 s (2,800 k-points) on 16 vCPUs.", "r²SCAN single point (8 atoms, 1,728 k-points, spin-polarised): 31 s on 16 vCPUs (AMD EPYC).", "Together these used 20 vCPU-minutes."]}}